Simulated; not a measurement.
{"formula": "Sr2Ir3CuAs4", "space_group": "P-4m2", "property": "plasma frequency and Fermi velocity", "method": {"name": "r²SCAN", "program": "The DFT code and BoltzTraP2 26.3.1", "known_error": "In our tests on 28 metals, its plasma frequencies missed the measured ones by 13% in the median and were mostly too high, most of all in the magnets Fe and FeSn, at 1.7 and 2.6 times the measured."}, "notes": ["BoltzTraP2 interpolated the bands from 276 irreducible k-points. The sums over the Fermi surface are at 300 K, without spin–orbit coupling. The plasma frequency is Drude's, unscreened. All electrons are taken to have one mean free path λ, which isn't calculated. Correlations that make electrons heavier are left out."], "values": {"plasma_frequency_eV": 3.97, "rms_fermi_velocity_1e5_m_per_s": 4.7, "resistivity_times_mean_free_path_1e-16_ohm_m2": 15.9, "lowest_plasma_frequency_eV": 2.34, "highest_plasma_frequency_eV": 4.57, "resistivity_times_mean_free_path_along_best_axis_1e-16_ohm_m2": 12.1, "resistivity_times_mean_free_path_along_worst_axis_1e-16_ohm_m2": 42.5}, "structure": {"cell": {"a": 4.4, "c": 9.789}, "sites": [["Sr", "2g", 0, 0.5, 0.2526], ["Ir", "1a", 0, 0, 0], ["Ir", "2g", 0, 0.5, 0.6139], ["Cu", "1b", 0.5, 0.5, 0], ["As", "1c", 0.5, 0.5, 0.5], ["As", "1d", 0, 0, 0.5], ["As", "2g", 0, 0.5, 0.8694]], "relaxed_in": "r²SCAN", "starting_structure": "a calculated one from the Alexandria database"}, "ground_state": {"method": "r²SCAN", "program": "dft", "energy_above_hull_meV_per_atom": 106, "magnetic_order": "none"}, "notes_on_the_results": {"notes": ["The plasma frequency is 4.57 eV in the ab plane and 2.34 along c, with a root mean square of 3.97. On their own k-mesh, these sums have 0.52 states per eV and atom at the Fermi level.", "The resistivity times λ is 12.1 × 10⁻¹⁶ Ω m² in the ab plane and 42.5 along c, with a harmonic mean of 15.9."]}, "run_times": {"this_property": ["r²SCAN single point with band energies (10 atoms, 256 k-points, bands at 50 k-points): 28 s on 4 vCPUs (AMD EPYC).", "r²SCAN single point with band energies, 4 runs (10 atoms, 256 k-points): from 19 s (bands at 126 k-points) to 36 s (bands at 320 k-points) on 16 vCPUs (AMD EPYC), summing to 1.9 min.", "BoltzTraP2, band interpolation and Boltzmann transport, 3 runs (10 atoms, 7 bands): from 3 s (50 irreducible k-points) to 5 s (276 irreducible k-points) on 4 vCPUs (AMD EPYC), summing to 12 s.", "Together these used 33 vCPU-minutes."]}}